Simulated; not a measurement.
{"formula": "Co5GaAl4", "space_group": "P4/mmm", "property": "orbital make-up of the electronic states", "method": {"name": "r²SCAN, with Löwdin's projections of the states", "program": "our DFT code", "known_error": "In our tests on 61 crystals, our DFT code and VASP agreed within 0.05 eV on a centre and 1 point on a share nine times in ten, but another choice of orbitals often changes a share by 10 to 60% of itself, and typically moves a centre by 0.1 eV, or by 0.3 for an early metal's d and 0.7 for a metal's p."}, "notes": ["Our DFT code projects the states on free atoms' orbitals, made orthogonal by Löwdin's method, and our own script averages over energy, so counts and shares are approximate.", "A shell's centre is the mean energy of the middle 80% of its filled states, over all its element's atoms, and its marks are the means around their 10% and 90% points. Its count includes its share of the bonds, so a formally empty shell has one too.", "Energies are from the Fermi level, and states are counted down to −12 eV, or −17 for Ga 4s, Ga 4p and Al 3p. A shell may have gaps between its marks, so its centre is a mean and needn't be a level. Weight in a distant band can pull a mark far out, and the centre too.", "Densities of states are of both spins, and are converged to about 5%, except beside narrow peaks and in dips. Those at the Fermi level are averaged over about 0.1 eV, so beside a steep edge they take in its tail.", "The rest of the states lies in shells that aren't named, such as most elements' outer s, or in no orbital, as between the atoms. Most metals' empty p shells aren't projected on, so their neighbours' counts and shares take in part of that weight.", "The remaining notes are on the crystal's structure and ground state.", "r²SCAN can give a metal moments that are too large, or that the real one lacks, and can choose the wrong order."], "caution": "The crystal's structure or ground state is in some doubt; see the notes after the results.", "structure": {"cell": {"a": 2.854, "c": 14.05}, "sites": [["Co", "1a", 0, 0, 0], ["Co", "2g", 0, 0, 0.1997], ["Co", "2g", 0, 0, 0.3998], ["Ga", "1d", 0.5, 0.5, 0.5], ["Al", "2h", 0.5, 0.5, 0.0998], ["Al", "2h", 0.5, 0.5, 0.299]], "relaxed_in": "r²SCAN", "starting_structure": "a calculated one from the Open Quantum Materials Database"}, "values": {"filled_shells": {"Co 3d": {"electrons_per_atom": 8.1, "centre_eV": -2.09, "lower_mark_eV": -4.1, "upper_mark_eV": -1.0}, "Ga 4s": {"electrons_per_atom": 1.0, "centre_eV": -7.98, "lower_mark_eV": -11.1, "upper_mark_eV": -4.6}, "Ga 4p": {"electrons_per_atom": 2.4, "centre_eV": -4.76, "lower_mark_eV": -9.2, "upper_mark_eV": -1.7}, "Al 3p": {"electrons_per_atom": 2.3, "centre_eV": -4.51, "lower_mark_eV": -8.5, "upper_mark_eV": -1.6}}, "states_at_the_fermi_level_per_eV_per_atom": 0.2, "mean_states_per_eV_per_atom_in_ranges_from_the_fermi_level": {"−1.5 to 0 eV": 0.94, "−0.3 to 0 eV": 0.19, "0 to 0.3 eV": 0.23, "0 to 1.5 eV": 0.47}, "shares_at_the_fermi_level_percent": {"Co 3d": 69, "Al 3p": 17, "Ga 4p": 4, "the rest": 10}, "states_at_the_fermi_level_per_eV_per_atom_of_its_element": {"Co 3d": 0.27, "Ga 4s": 0.005, "Ga 4p": 0.082, "Al 3p": 0.082}}, "ground_state": {"method": "r²SCAN", "program": "our DFT code", "energy_above_hull_meV_per_atom": 0, "magnetic_order": "antiferromagnetic"}, "notes_on_the_results": {"notes": ["Within 1.5 eV of the Fermi level the density of states, per eV and atom and averaged over about 0.1 eV, is highest (2.40) at the lower end of that range. Within 1.5 eV of the Fermi level it is lowest (0.18) at −0.10 eV.", "The remaining notes are on the crystal's structure and ground state.", "In its magnetic order, a distortion strains the crystal by up to 1.5%, which is averaged out in the structure that is given."]}, "run_times": {"this_property": ["Our DFT code, r²SCAN single point with density of states (20 atoms, 588 k-points, 3,312-point k-mesh for the density of states, spin-polarised): 4.0 min on 16 vCPUs (AMD EPYC)."]}}